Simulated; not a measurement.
{"formula": "Y4NBr2Cl3", "space_group": "C2/m", "property": "band gap", "method": {"name": "HSE06, without phonons or spin–orbit coupling", "program": "dft", "known_error": "In our tests HSE06 closed several narrow gaps, of up to 0.3 eV, and an optical one of 0.75 eV. A zero can also be false where the real crystal has a lower symmetry."}, "notes": ["The calculation keeps the crystal's symmetry, so it could miss a gap that needs orbitals or charges to order, or atoms to pair."], "caution": "The crystal's structure or ground state is in some doubt; see the notes after the results.", "values": {"band_gap_eV": 0.0}, "structure": {"cell": {"a": 17.202, "b": 3.685, "c": 7.707, "beta": 102.97}, "sites": [["Y", "4i", 0.1391, 0, 0.076], ["Y", "4i", 0.4993, 0, 0.2068], ["N", "2a", 0, 0, 0], ["Br", "4i", 0.3274, 0, 0.1867], ["Cl", "2c", 0, 0, 0.5], ["Cl", "4i", 0.3405, 0, 0.6586]], "relaxed_in": "r²SCAN", "starting_structure": "a calculated one from the Open Quantum Materials Database"}, "ground_state": {"method": "r²SCAN", "program": "dft", "energy_above_hull_meV_per_atom": 54, "band_gap_eV": 0.0, "magnetic_order": "none"}, "notes_on_the_results": {"notes": ["The valence and conduction bands overlap, by at least 0.15 eV.", "The remaining notes are on the crystal's structure and ground state.", "The ground state's bands, in r²SCAN, touch or overlap only slightly, and that functional can close a real gap."]}, "run_times": {"this_property": ["HSE06 single point with band energies (10 atoms, 80 k-points, bands at 9 k-points): 44 s on 16 vCPUs (Intel Xeon)."]}}